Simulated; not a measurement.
{"formula": "ZrN", "space_group": "Fm-3m", "property": "core-level shift in X-ray photoemission", "of": {"line": "Zr 3d", "reference": "zirconium, in space group 194"}, "method": {"name": "r²SCAN without spin–orbit coupling, with a core electron lifted to the Fermi level on one atom in a supercell of 32 atoms, and the valence electrons relaxed (ΔSCF). Our own script subtracts the reference crystal's result", "program": "VASP 6.6.1", "known_error": "In our tests on 43 lines of metals it missed the measured shifts by 0.3 eV on average, and Pd's and Pt's in intermetallics were about 0.6 too high."}, "notes": ["A positive shift is a higher binding energy than the reference's. The initial-state part is from the level's depth in the ground state, and the screening part is positive where the hole is screened less well than in the reference. Satellites, vibrations and surfaces are left out.", "The level's depth is from the crystal's own cell, and the screening part from two runs of the supercell with the same settings, with the hole and without. There the hole's atom is a species of its own, and the others may have softer PAW files.", "The reference was calculated at its measured structure.", "The remaining notes are on the crystal's structure and ground state.", "A real form can lie above another if it is made at high pressure or temperature. DFT can also misrank two forms, as r²SCAN puts rutile above anatase, and hcp Co above bcc."], "values": {"binding_energy_from_the_fermi_level_eV": 179.77, "binding_energy_shift_eV": 0.97, "initial_state_part_eV": 0.84, "screening_part_eV": 0.12, "counted_from": "the Fermi level", "reference_counted_from": "the Fermi level"}, "structure": {"cell": {"a": 4.586}, "sites": [["Zr", "4a", 0, 0, 0], ["N", "4b", 0.5, 0.5, 0.5]], "relaxed_in": "r²SCAN", "starting_structure": "a measured one from the Crystallography Open Database"}, "ground_state": {"method": "r²SCAN", "program": "our DFT code", "energy_above_hull_meV_per_atom": 16, "magnetic_order": "none"}, "notes_on_the_results": {"notes": ["The remaining notes are on the crystal's structure and ground state.", "The crystal lies 16 meV per atom above another structure of this formula, one from our own calculations in space group P6_3/mmc."]}, "run_times": {"this_property": ["VASP, r²SCAN ground state with its core levels, 2 runs (2 atoms): 23 s (20×20×20 k-mesh) and 45 s (5,733 k-points) on 16 vCPUs (AMD EPYC).", "VASP, r²SCAN ΔSCF core-level binding energy from a ground state and a core-hole run, 2 runs: 2.1 min (32 atoms, 4×4×4 k-mesh) and 9.2 min (36 atoms, 48 k-points) on 16 vCPUs.", "Together these used 3.3 vCPU-hours.", "Its runs, timed or not, include those on its reference."]}}